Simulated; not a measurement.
{"material": "YIn₃ on c-BN(110)", "family": "contacts to nitride semiconductors", "design": {"semiconductor": "c-BN", "face": "(110)", "contact": "YIn3"}, "name": "YIn₃ on c-BN(110)", "semiconductor": "c-BN", "semiconductor_face": "(110)", "contact": "YIn3", "contact_structure": "relaxed from COD 1539399", "contact_space_group": "Pm-3m", "spin": "none, so any magnetic order is left out", "terminating_element": null, "segregated_element": null, "method": "Periodic cells of alternating semiconductor and contact, each with two interfaces and its own orientation of the contact, which takes the strain. The learned potential PET-MAD chose each cell's endings and arrangement. Our DFT code then relaxed all but the semiconductor's middle in r²SCAN (PAW, 480 eV). A barrier joins r²SCAN's Fermi level to the bulk's HSE06 band edges through the electrostatic potential in that middle, with spin–orbit coupling in the valence edge. It and the interface energy are means of the cell's two interfaces. The interface energy is against the bulk semiconductor and the strained contact, whose strain energy is the learned potential's, at the chemical potentials given, which are in the middle of any range that is left free, and against the pure element for any added atoms. That with no reservoir has each cell at the potentials that favour it least, of those that the two crystals allow. A relaxation has settled once its forces are under 0.12 eV/Å and the next step promises under 0.03 eV, or once they are under 0.35 eV/Å and two steps have gained under 0.03 eV.", "check_against_measurements": {"summary": "This method failed its comparison with measurements on such contacts. Against published electron barriers of 13 contacts on GaN and AlN, it was 1.16 eV off (root mean square), though studies of n-type and p-type layers differ by more than that among themselves. Within one study, the difference between two contacts was 1.00 eV off, which is worse than the 0.42 eV of predicting none. AlGaN₂, BN, most compounds and interface energies are unchecked. That comparison came before the search was made to favour stoichiometric faces, and a rerun of most of its cases was still worse than predicting none. The calculated gaps of GaN and AlN are 3.15 and 5.61 eV, against a measured 3.43 (Liu et al., MRS Proceedings) and 6.02 (Physical Review B 82, 075208, 2010). So these values are this method's, and aren't known to be a real contact's.", "properties": {}}, "notes": ["with one cell, the barrier is that of the arrangement found, and another search could give a different one", "every interface is clean and at 0 K; the search lets the outer 3 to 4 Å of each crystal mix, which for a reactive metal can take up most or all of the contact, as that may be only 11 Å thick", "the search is short and can miss the lowest arrangement, and the barriers have no image lowering or band bending", "the k-mesh is shifted to leave out the zone's centre, so states at a band's very edge aren't sampled; a negative barrier means that the Fermi level lies in the band, and its size is rough", "VASP supplied the band edges' small steps from the k-mesh to the true extrema, and the spin–orbit shift", "in choosing the cells, any more or less N than a stoichiometric face has was priced at whichever end of the semiconductor's range of chemical potentials favours it least"], "electron_barrier_eV": 2.44, "hole_barrier_eV": 3.34, "hse06_band_gap_eV": 5.78, "interface_energy_J_per_m2": 3.04, "interface_energy_with_no_reservoir_J_per_m2": 3.25, "values_are": "means over the cells", "cells_without_a_result": 0, "barrier_standard_error_eV": 0.27, "barrier_standard_error_is": "from the 0.27 eV by which such a contact's cells usually scatter", "chemical_potentials_against_the_elements_eV": {"B": -1.32, "N": -1.32, "Y": -1.08, "In": -0.36}, "cells": [{"contact_face": "(110)", "contact_strains_percent": [-4.1, -4.1], "area_angstrom2": 27.7, "formula": "B48In13N48Y5", "electron_barrier_eV": 2.44, "hole_barrier_eV": 3.34, "interface_energy_J_per_m2": 3.04, "k_mesh": [6, 4, 1], "largest_force_eV_per_angstrom": 0.322, "relaxation_settled": true, "thickest_mixed_layer_angstrom": 0.0, "contact_atoms": 18, "contact_atoms_over_3.6_angstrom_from_the_semiconductors": 14, "structure_from_the_learned_potential": {"lattice_angstrom": [[2.555, 3.613, 0.0], [-5.11, 3.613, 0.0], [1.27, 1.821, 37.165]], "species": ["In", "In", "In", "Y", "N", "N", "N", "B", "B", "B", "N", "N", "B", "B", "B", "N", "N", "N", "B", "N", "B", "B", "B", "N", "B", "B", "N", "N", "B", "N", "N", "N", "B", "B", "N", "N", "N", "B", "B", "B", "N", "N", "N", "B", "B", "B", "N", "N", "N", "B", "B", "B", "N", "N", "N", "B", "B", "B", "N", "N", "N", "B", "B", "B", "N", "N", "N", "B", "B", "B", "B", "N", "B", "N", "B", "N", "N", "B", "B", "N", "N", "B", "B", "B", "B", "N", "N", "N", "N", "B", "B", "N", "B", "N", "B", "B", "B", "N", "N", "N", "Y", "In", "In", "In", "Y", "In", "In", "In", "Y", "In", "In", "In", "Y", "In"], "cartesian_positions_angstrom": [[-3.779, 3.744, -13.457], [-1.237, 1.918, -13.427], [-1.265, 4.538, -11.887], [1.365, 2.852, -11.769], [0.02, 2.602, -9.602], [-2.547, 2.66, -9.57], [-2.594, 6.273, -9.577], [-1.274, 5.515, -9.513], [-1.295, 1.976, -9.366], [1.278, 1.943, -9.277], [-1.274, 4.479, -8.342], [-1.276, 0.881, -8.329], [-2.544, 3.586, -8.32], [0.004, 3.62, -8.304], [-0.004, -0.011, -8.305], [-3.83, 4.464, -8.305], [0.004, 2.708, -7.022], [-2.553, 6.308, -7.03], [-1.271, 5.408, -7.014], [-2.549, 2.694, -7.02], [-1.274, 1.811, -6.988], [1.281, 1.802, -6.97], [0.004, 3.62, -5.73], [-1.278, 4.511, -5.748], [0.001, -0.01, -5.738], [-2.551, 3.606, -5.738], [-1.27, 0.897, -5.751], [-3.833, 4.504, -5.74], [-1.275, 5.423, -4.457], [-2.554, 6.323, -4.474], [0.001, 2.71, -4.472], [-2.547, 2.706, -4.473], [-1.27, 1.802, -4.46], [1.279, 1.807, -4.457], [-1.278, 4.517, -3.194], [-3.832, 4.517, -3.194], [-1.278, 0.903, -3.194], [-2.555, 3.613, -3.194], [-5.11, 3.613, -3.194], [0.0, 3.613, -3.194], [-2.555, 2.71, -1.916], [-2.555, 6.323, -1.916], [0.0, 2.71, -1.916], [-1.278, 5.42, -1.916], [1.278, 1.807, -1.916], [-1.278, 1.807, -1.916], [-1.278, 4.517, -0.639], [-3.832, 4.517, -0.639], [-1.278, 0.903, -0.639], [-2.555, 3.613, -0.639], [0.0, 0.0, -0.639], [0.0, 3.613, -0.639], [-2.555, 2.71, 0.639], [-2.555, 6.323, 0.639], [0.0, 2.71, 0.639], [-1.278, 5.42, 0.639], [-3.832, 5.42, 0.639], [-1.278, 1.807, 0.639], [-1.278, 4.517, 1.916], [-3.832, 4.517, 1.916], [-1.278, 0.903, 1.916], [-2.555, 3.613, 1.916], [-5.11, 3.613, 1.916], [0.0, 3.613, 1.916], [-2.555, 2.71, 3.194], [-2.555, 6.323, 3.194], [0.0, 2.71, 3.194], [-1.278, 5.42, 3.194], [1.278, 1.807, 3.194], [-1.278, 1.807, 3.194], [0.007, -0.001, 4.457], [-3.828, 4.516, 4.471], [0.0, 3.606, 4.464], [-1.278, 0.894, 4.467], [-2.552, 3.612, 4.461], [-1.274, 4.51, 4.468], [-2.557, 6.309, 5.74], [1.277, 1.796, 5.737], [-1.284, 1.802, 5.729], [-0.002, 2.693, 5.749], [-2.559, 2.701, 5.747], [-1.276, 5.41, 5.732], [-0.003, -0.008, 6.973], [-0.006, 3.609, 6.988], [-2.554, 3.594, 7.015], [-1.281, 4.497, 7.011], [-1.282, 0.894, 7.021], [-3.834, 4.496, 7.024], [-2.557, 6.261, 8.303], [-1.282, 1.812, 8.302], [1.264, 1.791, 8.302], [-0.006, 2.685, 8.332], [-1.268, 5.386, 8.319], [-2.556, 2.672, 8.342], [-0.003, 0.131, 9.271], [-0.016, 3.777, 9.37], [-2.556, 3.705, 9.511], [-1.27, 4.458, 9.565], [-3.876, 4.46, 9.574], [1.299, 4.407, 9.597], [0.084, 1.057, 11.773], [-2.535, 2.757, 11.892], [0.043, 3.738, 13.433], [-2.5, 5.558, 13.453], [-2.501, 2.849, 15.239], [0.039, 1.034, 15.187], [-2.524, 5.571, 16.865], [0.046, 3.751, 16.89], [0.048, 1.042, 18.583], [-2.514, 2.851, 18.584], [0.044, 3.755, 20.275], [-2.527, 5.57, 20.3], [-2.505, 2.85, 21.928], [0.034, 1.034, 21.979]]}, "structure_relaxed_in_r2scan": {"lattice_angstrom": [[2.555, 3.613, 0.0], [-5.11, 3.613, 0.0], [1.271, 1.741, 36.881]], "species": ["In", "In", "In", "Y", "N", "N", "N", "B", "B", "B", "N", "N", "B", "B", "B", "N", "N", "N", "B", "N", "B", "B", "B", "N", "B", "B", "N", "N", "B", "N", "N", "N", "B", "B", "N", "N", "N", "B", "B", "B", "N", "N", "N", "B", "B", "B", "N", "N", "N", "B", "B", "B", "N", "N", "N", "B", "B", "B", "N", "N", "N", "B", "B", "B", "N", "N", "N", "B", "B", "B", "B", "N", "B", "N", "B", "N", "N", "B", "B", "N", "N", "B", "B", "B", "B", "N", "N", "N", "N", "B", "B", "N", "B", "N", "B", "B", "B", "N", "N", "N", "Y", "In", "In", "In", "Y", "In", "In", "In", "Y", "In", "In", "In", "Y", "In"], "cartesian_positions_angstrom": [[-3.757, 3.86, -13.345], [-1.228, 2.036, -13.345], [-1.269, 4.658, -11.879], [1.356, 2.984, -11.738], [0.031, 2.642, -9.588], [-2.538, 2.692, -9.56], [-2.604, 6.294, -9.572], [-1.265, 5.499, -9.629], [-1.295, 2.016, -9.374], [1.28, 1.95, -9.282], [-1.278, 4.508, -8.334], [-1.281, 0.905, -8.324], [-2.538, 3.606, -8.348], [-0.007, 3.648, -8.329], [-0.015, 0.002, -8.332], [-3.833, 4.477, -8.297], [0.003, 2.718, -7.015], [-2.563, 6.32, -7.025], [-1.277, 5.419, -7.044], [-2.555, 2.708, -7.01], [-1.281, 1.825, -7.006], [1.275, 1.807, -6.992], [-0.004, 3.618, -5.744], [-1.28, 4.514, -5.751], [-0.001, -0.007, -5.752], [-2.554, 3.607, -5.75], [-1.275, 0.902, -5.749], [-3.835, 4.51, -5.74], [-1.279, 5.42, -4.474], [-2.555, 6.325, -4.47], [-0.0, 2.711, -4.467], [-2.559, 2.712, -4.466], [-1.28, 1.811, -4.469], [1.278, 1.808, -4.468], [-1.278, 4.517, -3.194], [-3.832, 4.517, -3.194], [-1.278, 0.903, -3.194], [-2.555, 3.613, -3.194], [-5.11, 3.613, -3.194], [0.0, 3.613, -3.194], [-2.555, 2.71, -1.916], [-2.555, 6.323, -1.916], [0.0, 2.71, -1.916], [-1.278, 5.42, -1.916], [1.278, 1.807, -1.916], [-1.278, 1.807, -1.916], [-1.278, 4.517, -0.639], [-3.832, 4.517, -0.639], [-1.278, 0.903, -0.639], [-2.555, 3.613, -0.639], [0.0, 0.0, -0.639], [0.0, 3.613, -0.639], [-2.555, 2.71, 0.639], [-2.555, 6.323, 0.639], [0.0, 2.71, 0.639], [-1.278, 5.42, 0.639], [-3.832, 5.42, 0.639], [-1.278, 1.807, 0.639], [-1.278, 4.517, 1.916], [-3.832, 4.517, 1.916], [-1.278, 0.903, 1.916], [-2.555, 3.613, 1.916], [-5.11, 3.613, 1.916], [0.0, 3.613, 1.916], [-2.555, 2.71, 3.194], [-2.555, 6.323, 3.194], [0.0, 2.71, 3.194], [-1.278, 5.42, 3.194], [1.278, 1.807, 3.194], [-1.278, 1.807, 3.194], [0.001, 0.004, 4.468], [-3.832, 4.52, 4.47], [0.001, 3.618, 4.47], [-1.276, 0.909, 4.471], [-2.554, 3.614, 4.478], [-1.277, 4.519, 4.467], [-2.556, 6.32, 5.741], [1.279, 1.802, 5.753], [-1.279, 1.814, 5.749], [0.004, 2.71, 5.75], [-2.554, 2.708, 5.756], [-1.275, 5.417, 5.75], [-0.004, 0.002, 6.994], [-0.008, 3.628, 7.009], [-2.553, 3.611, 7.05], [-1.279, 4.516, 7.012], [-1.28, 0.912, 7.021], [-3.839, 4.512, 7.028], [-2.561, 6.291, 8.302], [-1.283, 1.845, 8.336], [1.264, 1.807, 8.338], [0.001, 2.712, 8.328], [-1.266, 5.416, 8.353], [-2.558, 2.7, 8.339], [-0.0, 0.148, 9.288], [-0.019, 3.822, 9.376], [-2.544, 3.694, 9.631], [-1.262, 4.498, 9.566], [-3.882, 4.484, 9.58], [1.306, 4.448, 9.594], [0.082, 1.15, 11.756], [-2.542, 2.836, 11.89], [0.047, 3.814, 13.365], [-2.478, 5.635, 13.368], [-2.474, 2.912, 15.15], [0.062, 1.096, 15.079], [-2.487, 5.617, 16.747], [0.065, 3.818, 16.774], [0.077, 1.101, 18.458], [-2.481, 2.909, 18.459], [0.063, 3.808, 20.145], [-2.49, 5.607, 20.169], [-2.48, 2.894, 21.762], [0.056, 1.076, 21.831]]}}], "notes_on_the_results": {"notes": ["the search could add or remove atoms at the chemical potentials given, as if from a reservoir, and the interface energy includes what that gained; had the two crystals been their only source, with pure elements left over, the same cells would give 3.25 J/m², or less if those elements reacted in turn"]}, "run_times": ["structure search with the learned potential PET-MAD (114 atoms): 457 s on 16 vCPUs (AMD EPYC).", "r²SCAN relaxation in our DFT code (114 atoms): 132 s on 16 vCPUs (AMD EPYC).", "r²SCAN single point in our DFT code (114 atoms): 133 s on 16 vCPUs (AMD EPYC)."]}